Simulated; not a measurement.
{"formula": "Sc2HfSi2", "space_group": "P4/mbm", "property": "optical response and colour of a metal", "method": {"name": "r²SCAN", "program": "dft", "known_error": "In our tests on 21 metals, its reflectance near 633 nm missed the measured one by 4 percentage points in the median, but by 19 to 28 in copper, TiN and AuAl₂, and in an earlier test by 38 in VN."}, "notes": ["The spectrum is that of independent particles, without local fields or spin–orbit coupling. The free electrons' damping isn't calculated, but taken as 0.1 eV. The transitions between bands are smeared by 0.1 eV, and their lifetimes, which would smooth peaks and dips, are left out.", "A reflectance is a flat surface's at normal incidence, and the colour is that of its mirror reflection in daylight. They and ε are means over polarisations. The film is free-standing and has that mean ε, and the sunlight is AM1.5G. The sphere is far smaller than the wavelength, and a value for a range is a mean over photon energy. The dip is the lowest clear local minimum from 390 to 750 nm, and its place is only rough.", "These are the figures of the magnetic order that is given, and can change much with that order. The plasma energy and colour can be far off if the moments are false.", "The lowest plasmon is taken as the first energy at which ε₁ rises through zero with an ε₂ under 2, or under 5 if that zero is sharp. The strongest peak of energy loss can lie far higher. Over 8 eV ε₁ often grazes zero, so the plasmon can be many eV wide, and another zero could have counted. Its energy hasn't been tested against measurement."], "caution": "The crystal's structure or ground state is in some doubt; see the notes after the results.", "structure": {"cell": {"a": 7.024, "c": 3.833}, "sites": [["Sc", "4g", 0.1738, 0.6738, 0], ["Hf", "2b", 0, 0, 0.5], ["Si", "4h", 0.3752, 0.8752, 0.5]], "relaxed_in": "r²SCAN", "starting_structure": "a calculated one from the Alexandria database"}, "values": {"unscreened_plasma_energy_of_free_electrons_eV": 3.11, "least_unscreened_plasma_energy_over_polarisations_eV": 3.01, "polarisation_of_plasmon_and_onset": "none, as they are those of the mean ε", "lowest_plasmon_eV": 16.45, "interband_onset_eV": null, "reflectance_percent": {"450 nm": 43, "550 nm": 44, "633 nm": 46, "650 nm": 45}, "permittivity_at_633_nm": {"ε1": 5.2, "ε2": 16}, "dip_in_reflectance": {"wavelength_nm": 710, "reflectance_percent": 41}, "interband_ε2": {"0.5 eV": 54, "0.75 eV": 43, "1 eV": 26, "1.25 eV": 19, "1.5 eV": 12, "2 eV": 16, "3 eV": 11, "5 eV": 8.8}, "colour_CIELAB": {"L*": 73, "a*": 1, "b*": 2, "C*": 2}, "sunlight_absorbed_by_an_opaque_piece_percent": 49, "daylight_through_a_10_nm_film_percent": 31, "width_of_hyperbolic_range_eV": 0.0, "absorption_of_a_small_sphere_in_water_um2_per_um3": {"400 to 700 nm": 16, "700 to 1350 nm": 8.0}, "mean_interband_ε2_from_800_to_2500_nm": 29}, "ground_state": {"method": "r²SCAN", "program": "dft", "energy_above_hull_meV_per_atom": 98, "magnetic_order": "ferromagnetic", "kind_of_order_is_decided_in_this_method": false}, "notes_on_the_results": {"notes": ["The free electrons' plasma energy is 3.11 eV (3.2 across c and 3.0 along c). The mean ε₁ first rises through zero at 1.53 eV, but with an ε₂ of 12 that is too damped to count as a plasmon. The lowest zero that is sharp, or has little loss, is the plasmon at 16.45 eV.", "Up to 8 eV, the mean ε₂ of the transitions between bands has local peaks of 16 at 2.0 eV and 11 at 6.2 eV. It is already over 1 at 0.3 eV, the lowest energy that is looked at, so no onset is given. A clear window, in which it stays under 1 just above the plasmon, is looked for only where the plasmon lies under 5 eV.", "At 633 nm, depending on the polarisation, it reflects 47% across c and 44% along c, a contrast of 3 points.", "Between 0.5 and 5 eV, a small sphere of it in water absorbs with its most prominent peak at 1.62 eV, where its cross-section for each volume is 11 μm² per μm³ and ε is −0.68 + 12i for the polarisation that absorbs most. By 5 eV that cross-section has risen further, to 45. The sphere's plasmon needs ε₁ near −3.5 and a small ε₂.", "From 4.83 eV to 6.08 eV, ε₁ is negative for one polarisation and positive for another, and that is the widest of several such stretches. But to count as hyperbolic it has to be larger in size than ε₂ in both, and no such range is 0.05 eV wide. Within that stretch it comes nearest at 5.08 eV, where ε is 2.9 + 8.5i across c and −1.2 + 9.4i along c.", "The remaining notes are on the crystal's structure and ground state.", "The magnetic order is undecided, since the lowest states are too close to rank with confidence. DFT often gives a metal weak moments that the real one lacks, so this one's may not be real."]}, "run_times": {"this_property": ["r²SCAN single point with independent-particle optics (10 atoms, 450 k-points, 225-point k-mesh for the optics, 146 bands, k·p interpolation between the k-points, spin-polarised): 6.7 min on 4 vCPUs (Intel Xeon)."]}}